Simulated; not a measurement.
{"material": "amorphous Al₈₀Mg₁₅Si₅ oxide", "family": "amorphous high-κ oxides", "design": {"base": "Al", "second": "Si", "second_percent": 5, "third": "Mg", "third_percent": 15, "fourth": null, "fourth_percent": 0, "nitrogen": 0}, "nominal_atomic_percent": {"Al": 32.65, "Mg": 6.12, "O": 59.18, "Si": 2.04}, "method": "One cell of this glass, which learned potentials quenched from the melt and DFT then relaxed. One cell's values scatter about the glass's. Springs kept the hot anions from pairing. So fast a quench leaves more disorder than a real glass has, and the composition may really crystallise or unmix. VASP then calculated the cells in r²SCAN+rVV10 at one k-point, without spin. A cell counts as relaxed if no force is over 0.15 eV/Å. A learned potential proposes how the ions follow a strain or a field, and directions in which it slides are pinned. That can leave one cell's modulus a fifth too high. The moduli are Voigt's averages, an upper bound. Neighbours are counted within 1.32 times the cation's usual distance to its three nearest anions, and their means are over the cations. The mean bond length averages each kind of bond's median. The formation energy is from the elements' crystals and molecules, whose runs had their own cutoff and k-meshes, with no correction. The electrons' responses are plain r²SCAN's. The spectrum is of independent electrons on a finer mesh, with the empty bands raised by HSE06's shift. Tauc's line is fitted where α is 30,000 to 200,000 per cm, and no gap is given where it ends well below the cells' lowest transitions. The index is at 633 nm, from ε∞ in a finite field, with that spectrum's dispersion.", "check_against_measurements": {"summary": "Against measurements on dense films and bulk glasses of oxides and oxynitrides, this method's mean error, and its root-mean-square error in a change, were: density 1% low and 5% (45 cases); Young's modulus 18% low and 21% (29 cases); index 1% high and 3% (34 cases); dielectric constant κ 3% low and 37% (76 cases); Tauc gap 13% low and 23% (31 cases, and 1 with no value). Over amorphous materials of all sorts, they were 1% high and 2% for 50 bond lengths, and 1% high and 13% for 53 coordination numbers. No formation energy or thermal conductivity was compared.", "properties": {"density": {"bar": "met", "least_change_taken_as_resolved": "12%"}, "Young's modulus": {"bar": "missed, with an error in a change of 21% (23% among films), against a bar of 11% and 64% for predicting no change", "least_change_taken_as_resolved": "26%"}, "refractive index": {"bar": "missed, with an error in a change of 4.1% among films, against a bar of 3.5% and 19% for predicting no change", "least_change_taken_as_resolved": "7%"}, "dielectric constant κ": {"bar": "missed, with an error in a change of 37% (45% among films), against a bar of 15% and 90% for predicting no change", "least_change_taken_as_resolved": "57%"}, "Tauc gap": {"bar": "missed, with an error in a change of 23%, against a bar of 9% and 39% for predicting no change", "least_change_taken_as_resolved": "26%"}, "mean bond length": {"bar": "missed, with an error in a change of 2.7% among films, against a bar of 2% and 22% for predicting no change", "least_change_taken_as_resolved": "4%"}, "mean coordination number": {"bar": "missed, with an error in a change of 13% (15% among films), against a bar of 10% and 69% for predicting no change", "least_change_taken_as_resolved": "17%"}}}, "atoms_in_the_cell": {"Al": 32, "Mg": 6, "O": 58, "Si": 2}, "density_g_per_cm3": 3.285, "youngs_modulus_gpa": 168.507, "mean_coordination": 4.825, "mean_bond_length_angstrom": 1.858, "formation_energy_ev_per_atom": -3.193, "bulk_modulus_gpa": 115.594, "shear_modulus_gpa": 67.025, "failures": [], "structure_from_the_learned_potential": {"cubic_cell_side_angstrom": 10.03, "positions_angstrom": {"Al": [[2.409, 2.994, 7.658], [4.019, 6.674, 3.483], [8.865, 9.043, 8.547], [2.876, 5.58, 8.476], [4.974, 1.6, 7.716], [5.105, 8.992, 7.861], [1.798, 0.927, 4.006], [5.506, 4.531, 8.172], [9.257, 7.275, 5.894], [7.025, 1.481, 4.53], [7.746, 7.246, 0.709], [2.124, 0.493, 6.845], [3.046, 4.866, 5.585], [7.807, 5.002, 6.067], [10.016, 4.395, 7.535], [5.893, 6.724, 5.607], [9.81, 2.041, 2.283], [9.274, 0.022, 5.656], [2.882, 1.65, 0.275], [0.546, 7.076, 0.179], [5.494, 5.297, 0.847], [5.539, 1.616, 1.771], [0.495, 3.932, 0.276], [9.674, 9.018, 2.597], [2.256, 8.795, 1.842], [7.033, 0.376, 9.868], [7.724, 3.637, 0.331], [8.182, 4.091, 3.116], [7.312, 8.291, 3.771], [4.968, 8.331, 0.83], [0.884, 5.866, 2.991], [5.488, 4.228, 3.639]], "Mg": [[2.806, 3.844, 2.463], [2.474, 8.654, 8.843], [4.847, 9.212, 4.731], [0.092, 3.262, 4.915], [0.356, 0.76, 9.787], [7.981, 2.201, 7.606]], "O": [[0.732, 7.242, 5.008], [1.344, 1.441, 8.104], [7.705, 6.92, 5.124], [7.042, 4.373, 4.547], [1.494, 4.323, 8.723], [1.237, 2.317, 0.668], [9.444, 0.463, 1.61], [6.557, 9.904, 3.945], [2.476, 9.911, 0.463], [1.35, 9.638, 3.037], [9.132, 3.505, 1.496], [1.385, 3.957, 6.267], [3.796, 0.077, 7.433], [5.849, 2.35, 3.369], [6.146, 2.919, 7.847], [7.533, 8.581, 9.584], [0.293, 8.716, 9.456], [9.071, 8.752, 6.856], [1.818, 8.751, 6.905], [6.054, 6.969, 1.03], [3.222, 7.984, 4.675], [5.689, 9.95, 1.11], [4.473, 5.129, 2.368], [4.317, 5.238, 9.458], [6.354, 5.558, 6.933], [8.029, 1.132, 5.957], [3.905, 2.266, 1.555], [6.06, 0.345, 8.381], [9.001, 9.06, 4.252], [5.665, 7.517, 3.842], [3.706, 7.884, 2.031], [8.595, 0.74, 8.893], [2.622, 6.338, 6.697], [0.844, 7.564, 1.937], [2.396, 5.555, 3.867], [9.229, 5.915, 6.996], [4.653, 5.612, 4.912], [8.575, 2.341, 3.651], [9.59, 4.976, 3.753], [9.143, 3.625, 9.057], [4.403, 8.197, 9.216], [6.654, 4.769, 9.589], [9.08, 6.235, 0.23], [3.553, 0.732, 4.121], [3.831, 3.453, 4.373], [1.339, 4.959, 1.489], [8.209, 7.996, 2.239], [6.88, 2.034, 0.61], [3.662, 2.256, 8.843], [2.987, 1.989, 6.202], [3.744, 4.295, 7.245], [2.017, 6.831, 9.364], [1.209, 2.441, 3.364], [6.842, 4.442, 1.992], [8.825, 3.576, 6.431], [0.865, 0.728, 5.489], [5.45, 1.558, 5.774], [5.515, 8.233, 6.393]], "Si": [[4.111, 1.989, 5.003], [2.114, 7.601, 5.79]]}}, "structure_relaxed_by_dft": {"cubic_cell_side_angstrom": 10.026, "positions_angstrom": {"Al": [[2.409, 2.988, 7.644], [4.01, 6.671, 3.481], [8.864, 9.033, 8.548], [2.879, 5.574, 8.463], [4.974, 1.6, 7.709], [5.108, 8.988, 7.862], [1.807, 0.931, 4.003], [5.51, 4.531, 8.174], [9.252, 7.272, 5.889], [7.024, 1.481, 4.537], [7.736, 7.231, 0.706], [2.131, 0.491, 6.832], [3.05, 4.856, 5.577], [7.809, 4.996, 6.071], [10.017, 4.386, 7.53], [5.895, 6.716, 5.601], [9.809, 2.04, 2.273], [9.274, 0.016, 5.656], [2.883, 1.654, 0.28], [0.552, 7.069, 0.18], [5.487, 5.291, 0.846], [5.535, 1.613, 1.784], [0.493, 3.933, 0.277], [9.657, 9.019, 2.592], [2.251, 8.799, 1.846], [7.034, 0.375, 9.878], [7.718, 3.632, 0.332], [8.179, 4.092, 3.112], [7.304, 8.29, 3.768], [4.96, 8.324, 0.837], [0.884, 5.874, 2.993], [5.486, 4.24, 3.641]], "Mg": [[2.799, 3.853, 2.478], [2.47, 8.651, 8.839], [4.841, 9.2, 4.731], [0.089, 3.26, 4.912], [0.352, 0.766, 9.774], [7.981, 2.195, 7.605]], "O": [[0.729, 7.24, 5.0], [1.339, 1.441, 8.089], [7.699, 6.927, 5.122], [7.043, 4.377, 4.548], [1.495, 4.313, 8.717], [1.234, 2.315, 0.673], [9.414, 0.465, 1.597], [6.546, 9.901, 3.951], [2.48, 9.912, 0.466], [1.333, 9.652, 3.024], [9.124, 3.502, 1.496], [1.391, 3.955, 6.26], [3.806, 0.073, 7.401], [5.828, 2.351, 3.39], [6.149, 2.918, 7.852], [7.532, 8.579, 9.588], [0.301, 8.716, 9.457], [9.076, 8.745, 6.857], [1.818, 8.746, 6.907], [6.043, 6.962, 1.026], [3.22, 7.982, 4.671], [5.68, 9.942, 1.121], [4.467, 5.131, 2.364], [4.314, 5.234, 9.453], [6.354, 5.551, 6.931], [8.033, 1.132, 5.958], [3.902, 2.273, 1.559], [6.051, 0.349, 8.397], [8.992, 9.061, 4.248], [5.661, 7.511, 3.835], [3.696, 7.878, 2.034], [8.59, 0.737, 8.888], [2.624, 6.33, 6.69], [0.846, 7.56, 1.939], [2.398, 5.557, 3.862], [9.23, 5.906, 6.981], [4.654, 5.607, 4.907], [8.571, 2.343, 3.651], [9.586, 4.976, 3.749], [9.143, 3.62, 9.054], [4.392, 8.203, 9.218], [6.654, 4.769, 9.59], [9.078, 6.233, 0.221], [3.562, 0.726, 4.11], [3.822, 3.46, 4.37], [1.334, 4.959, 1.49], [8.203, 7.982, 2.237], [6.875, 2.033, 0.624], [3.658, 2.245, 8.834], [2.99, 1.986, 6.182], [3.747, 4.289, 7.241], [2.016, 6.824, 9.346], [1.209, 2.446, 3.361], [6.83, 4.438, 1.999], [8.826, 3.57, 6.43], [0.869, 0.716, 5.482], [5.46, 1.573, 5.781], [5.507, 8.218, 6.395]], "Si": [[4.129, 1.992, 4.984], [2.111, 7.599, 5.788]]}}, "run_times": ["melt and quench on the learned potential PET-MAD-S 1.6 (with VASP's single points, to correct its pressure), 6 runs (98 atoms): 4,483 to 6,555 s each on 4 vCPUs (AMD EPYC).", "r²SCAN+rVV10 relaxation in VASP, 6 runs (98 atoms): 171 to 435 s each on 16 vCPUs (AMD EPYC, Intel Xeon).", "r²SCAN response to a field in VASP, 4 runs (98 atoms): 378 to 953 s each on 16 vCPUs (AMD EPYC, Intel Xeon).", "r²SCAN+rVV10 force constants in VASP, 4 runs (98 atoms): 322 to 753 s each on 16 vCPUs (AMD EPYC, Intel Xeon).", "r²SCAN+rVV10 elastic constants in VASP, 5 runs (98 atoms): 548 to 1,049 s each on 16 vCPUs (AMD EPYC, Intel Xeon).", "HSE06 levels in VASP, 4 runs (98 atoms): 70 to 149 s each on 16 vCPUs (AMD EPYC, Intel Xeon).", "r²SCAN optical spectrum in VASP, 4 runs (98 atoms): 232 to 428 s each on 16 vCPUs (AMD EPYC, Intel Xeon).", "r²SCAN+rVV10 elastic constants in VASP, with no result: 816 s on 16 vCPUs (Intel Xeon)."]}